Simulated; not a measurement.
{"formula": "Au4InSn2Bi", "space_group": "I4/mmm", "property": "plasma frequency and Fermi velocity", "method": {"name": "r²SCAN", "program": "The DFT code and BoltzTraP2 26.3.1", "known_error": "In our tests on 28 metals, its plasma frequencies missed the measured ones by 13% in the median and were mostly too high, most of all in the magnets Fe and FeSn, at 1.7 and 2.6 times the measured."}, "notes": ["BoltzTraP2 interpolated the bands from 5169 irreducible k-points. The sums over the Fermi surface are at 300 K, without spin–orbit coupling. The plasma frequency is Drude's, unscreened. All electrons are taken to have one mean free path λ, which isn't calculated. Correlations that make electrons heavier are left out."], "values": {"plasma_frequency_eV": 8.1, "rms_fermi_velocity_1e5_m_per_s": 12.1, "resistivity_times_mean_free_path_1e-16_ohm_m2": 9.61, "lowest_plasma_frequency_eV": 8.09, "highest_plasma_frequency_eV": 8.11, "resistivity_times_mean_free_path_along_best_axis_1e-16_ohm_m2": 9.39, "resistivity_times_mean_free_path_along_worst_axis_1e-16_ohm_m2": 9.72}, "structure": {"cell": {"a": 5.753, "c": 11.435}, "sites": [["Au", "4c", 0, 0.5, 0], ["Au", "4e", 0, 0, 0.2413], ["In", "2a", 0, 0, 0], ["Sn", "4d", 0, 0.5, 0.25], ["Bi", "2b", 0, 0, 0.5]], "relaxed_in": "r²SCAN", "starting_structure": "a calculated one from the Alexandria database"}, "ground_state": {"method": "r²SCAN", "program": "dft", "energy_above_hull_meV_per_atom": 58, "magnetic_order": "none"}, "notes_on_the_results": {"notes": ["The plasma frequency is 8.11 eV in the ab plane and 8.09 along c, with a root mean square of 8.10. On their own k-mesh, these sums have 0.40 states per eV and atom at the Fermi level.", "The resistivity times λ is 9.72 × 10⁻¹⁶ Ω m² in the ab plane and 9.39 along c, with a harmonic mean of 9.61."]}, "run_times": {"this_property": ["r²SCAN single point with band energies, 2 runs (8 atoms, 245 k-points): 15 s (bands at 46 k-points) and 19 s (bands at 105 k-points) on 4 vCPUs (AMD EPYC).", "r²SCAN single point with band energies, 13 runs (8 atoms, 245 k-points): from 14 s (bands at 278 k-points) to 31 s (bands at 1,293 k-points) on 16 vCPUs (AMD EPYC), summing to 4.6 min.", "BoltzTraP2, band interpolation and Boltzmann transport, 5 runs (8 atoms, 5 bands): from 12 s (46 irreducible k-points) to 45 s (1,881 irreducible k-points) on 4 vCPUs (AMD EPYC), summing to 1.7 min.", "BoltzTraP2, band interpolation and Boltzmann transport (8 atoms, 5 bands, 5,169 irreducible k-points): 2.9 min on 32 vCPUs (AMD EPYC).", "Together these used 2.9 vCPU-hours."]}}